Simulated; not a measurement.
{"formula": "Co2Si", "space_group": "Pnma", "property": "dilute substitutional solute", "of": {"solute": "Bi"}, "method": {"name": "r²SCAN supercell, relaxed in a fixed cell and corrected for its strain", "program": "dft", "known_error": "In pure non-magnetic metals, plain r²SCAN missed 22 measured heats of solution by 0.13 eV on average and up to 0.5, 32 changes of volume by 0.6 Å³ and up to 3.8, with transition metals' the worst, and 18 bindings with a vacancy by 0.07 eV and up to 0.2, and all three heats at saturation were 0.3 to 0.7 eV too high; no compound was checked; no magnet was checked in this functional."}, "notes": ["One atom of Bi took the place of one of Si or Co in a ferromagnetic supercell of 72 atoms that repeats every 9.3 Å, and the atoms were relaxed in the fixed cell. Each of three unlike sites was calculated.", "No site between the atoms was calculated. Each relaxation kept its starting symmetry, so a lower form with less would have been missed. Zero-point motion and the entropy of vibrations are left out.", "An element's sites are numbered in the order in which the structure lists them.", "The remaining notes are on the crystal's structure and ground state.", "r²SCAN puts the magnetic metals Cr, Fe and Co too low in energy beside many of their compounds, so one that has been made can seem unstable, most of all where that element is among its competing phases.", "r²SCAN can give a metal moments that are too large, or that the real one lacks, and can choose the wrong order."], "caution": "The crystal's structure or ground state is in some doubt; see the notes after the results.", "values": {"replaces": "Si", "heat_of_solution_from_its_element_eV": 3.41, "chemical_potential_of_the_replaced_atom_for_that_heat_from_its_element_eV": -0.96, "heat_of_solution_at_saturation_eV": 3.41, "change_of_volume_Å3_per_solute_atom": 13.5}, "structure": {"cell": {"a": 4.853, "b": 3.705, "c": 6.966}, "sites": [["Co", "4c", 0.0353, 0.25, 0.2211], ["Co", "4c", 0.1726, 0.25, 0.5633], ["Si", "4c", 0.201, 0.25, 0.8961]], "relaxed_in": "r²SCAN", "starting_structure": "a measured one from the Crystallography Open Database"}, "ground_state": {"method": "r²SCAN", "program": "dft", "energy_above_hull_meV_per_atom": 4, "magnetic_order": "ferromagnetic"}, "notes_on_the_results": {"notes": ["Its heat of solution on Si is 3.41 eV, counted from rhombohedral Bi (space group R-3m). That is for the growth of the host that favours the solute most, with a chemical potential, counted from the element at 0 K, of −0.96 eV for Si, in equilibrium with solid Co₃Si (structure by analogy). It would be 4.90 eV on Co1 and 5.18 eV on Co2, in the growth that favours each. None of the compounds of Bi that were calculated would form first in that growth, so the heat at saturation is the same. The higher that is, the less dissolves.", "Relaxing moves the nearest atoms: 10 Co by 0.06 to 0.18 Å outwards. By the cell's stress and the host's bulk modulus, each atom of Bi would swell the crystal by 13.5 Å³, or 130% of a mean atom's volume. For the fixed cell's strain, 0.12 eV has been taken off its energy there. For so large a misfit, larger cells changed the heats by up to 0.2 eV in our tests. The Bi has next to no moment. It changes the crystal's net moment by −0.59 μB.", "The remaining notes are on the crystal's structure and ground state.", "Learned potentials relaxed some other structures of this formula and put them higher, and DFT didn't calculate them, so one may still be lower."]}, "run_times": {"this_property": ["Choice of a supercell: 2 s on 16 vCPUs (AMD EPYC).", "r²SCAN single point, 3 runs (12 atoms, 1,152 k-points, spin-polarised): 69 s to 2.6 min each on 16 vCPUs (AMD EPYC), summing to 5.5 min.", "r²SCAN single point, 3 runs (72 atoms, 192 k-points, spin-polarised): 9.3 to 12 min each on 32 vCPUs (AMD EPYC), summing to 31 min.", "r²SCAN relaxation in a fixed cell, 6 runs (72 atoms, 24 k-points, spin-polarised): from 4.4 min to 5.8 min (both of those: 5 steps) on 16 vCPUs (AMD EPYC), summing to 31 min.", "Together these used 26 vCPU-hours.", "Its runs, timed or not, include those on the perfect crystal, but not any shared ones behind its elements' energies and its competing phases."]}}